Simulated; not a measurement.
{"formula": "HgZn3S4", "space_group": "P-43m", "property": "phonon spectrum", "method": {"name": "harmonic phonons by finite displacements in r²SCAN", "program": "The DFT code for the forces and phonopy 4.13 for the interpolation, with our own scripts for the force constants and sums", "known_error": "In our tests of r²SCAN on insulators without moments, the highest optical frequency at Γ, without any longitudinal shift, was typically 1.3% from the measured one (91 crystals) and the entropy at 298 K 1.2% (62), with nine in ten within about 6 and 4%, but one soft polar mode was 30% too low."}, "notes": ["The force constants are from frozen waves at 6 distinct wavevectors, on a superlattice that is at least 19 Å across.", "The LO–TO splitting is from Born charges and ε∞ found by perturbation theory with r²SCAN.", "The optical frequencies at Γ are without the shift of the longitudinal modes.", "The sums over the modes are given whether or not the crystal survives to each temperature, and leave out anharmonicity and thermal expansion.", "An instability between the calculated wavevectors could be missed, as could a weak one to a uniform strain.", "The Debye temperature is that of a Debye spectrum with the same mean frequency, and can lie far from the usual one, which rests on the sound waves.", "The dispersion's lines are in the reciprocal axes of the conventional cell, and run from Γ up to the wave that doubles the primitive cell. A point with * is interpolated, which is least sure for the lowest branches, and can make a real mode imaginary. At ζ = 0 the longitudinal modes have their shift for that direction.", "The values leave out spin–orbit coupling.", "The remaining notes are on the crystal's structure and ground state.", "The gap in r²SCAN is typically 20 to 30% too narrow, by our tests."], "structure": {"cell": {"a": 5.52}, "sites": [["Hg", "1a", 0, 0, 0], ["Zn", "3c", 0, 0.5, 0.5], ["S", "4e", 0.2644, 0.2644, 0.2644]], "relaxed_in": "r²SCAN", "starting_structure": "a calculated one from the Alexandria database"}, "values": {"has_imaginary_modes": false, "highest_frequency_cm-1": 328, "optical_frequencies_at_gamma_cm-1": [48, 48, 48, 90, 90, 90, 186, 186, 186, 246, 246, 246, 289, 289, 289, 298, 298, 298, 309, 309, 318], "highest_longitudinal_frequency_at_gamma_cm-1": 322, "frequencies_at_zone_boundary_cm-1": {"R": [36, 36, 36, 66, 66, 69, 69, 69, 165, 165, 165, 195, 255, 255, 255, 271, 271, 271, 282, 282, 322, 322, 322, 327], "X": [40, 40, 54, 74, 74, 98, 104, 104, 125, 138, 172, 172, 263, 263, 277, 277, 292, 293, 300, 300, 310, 311, 318, 328], "M": [42, 42, 54, 72, 74, 99, 99, 105, 147, 147, 156, 169, 260, 260, 265, 284, 288, 291, 291, 297, 317, 317, 317, 327]}, "dispersion_cm-1": {"(ζ, 0, 0)": {"ζ = 0": [0, 0, 0, 48, 48, 50, 90, 90, 90, 186, 186, 187, 246, 246, 289, 289, 289, 290, 298, 298, 309, 309, 318, 322], "ζ = 1/8*": [17, 17, 30, 52, 52, 55, 91, 92, 92, 183, 184, 184, 248, 248, 289, 289, 289, 290, 299, 299, 309, 311, 317, 322], "ζ = 1/4*": [30, 30, 47, 61, 61, 74, 94, 96, 96, 173, 180, 180, 253, 253, 286, 286, 289, 291, 299, 299, 309, 314, 314, 324], "ζ = 3/8*": [37, 37, 52, 70, 70, 97, 101, 101, 103, 155, 174, 174, 259, 259, 281, 281, 291, 293, 300, 300, 310, 311, 317, 327], "ζ = 1/2": [40, 40, 54, 74, 74, 98, 104, 104, 125, 138, 172, 172, 263, 263, 277, 277, 292, 293, 300, 300, 310, 311, 318, 328]}, "(ζ, ζ, 0)": {"ζ = 0": [0, 0, 0, 48, 48, 50, 90, 90, 90, 186, 186, 187, 246, 246, 289, 289, 289, 290, 298, 298, 309, 309, 318, 322], "ζ = 1/8*": [19, 28, 40, 51, 56, 64, 90, 93, 95, 179, 183, 183, 246, 250, 288, 288, 289, 292, 297, 298, 311, 312, 316, 323], "ζ = 1/4": [32, 40, 52, 60, 74, 89, 98, 99, 109, 162, 174, 176, 250, 260, 281, 286, 287, 289, 296, 298, 314, 316, 317, 325], "ζ = 3/8*": [39, 42, 53, 69, 82, 90, 99, 106, 136, 149, 162, 170, 256, 267, 271, 278, 287, 289, 294, 299, 315, 317, 321, 325], "ζ = 1/2": [42, 42, 54, 72, 74, 99, 99, 105, 147, 147, 156, 169, 260, 260, 265, 284, 288, 291, 291, 297, 317, 317, 317, 327]}, "(ζ, ζ, ζ)": {"ζ = 0": [0, 0, 0, 48, 48, 50, 90, 90, 90, 186, 186, 187, 246, 246, 289, 289, 289, 290, 298, 298, 309, 309, 318, 322], "ζ = 1/8*": [24, 24, 47, 54, 54, 76, 89, 96, 96, 178, 178, 184, 248, 248, 287, 289, 289, 292, 297, 297, 312, 312, 316, 324], "ζ = 1/4*": [35, 35, 54, 64, 64, 84, 103, 103, 128, 161, 161, 179, 255, 255, 280, 281, 281, 289, 296, 296, 316, 317, 317, 326], "ζ = 3/8*": [37, 37, 47, 67, 67, 75, 86, 86, 158, 159, 159, 186, 256, 256, 269, 273, 274, 274, 288, 288, 321, 321, 321, 326], "ζ = 1/2": [36, 36, 36, 66, 66, 69, 69, 69, 165, 165, 165, 195, 255, 255, 255, 271, 271, 271, 282, 282, 322, 322, 322, 327]}}, "density_of_states": {"bin_width_cm-1": 20, "percent_of_modes": [0, 6, 7, 8, 9, 4, 2, 5, 7, 1, 0, 0, 6, 9, 18, 10, 7]}, "mean_frequency_cm-1": 195, "mean_frequency_by_element_cm-1": {"Hg": 63, "Zn": 145, "S": 266}, "debye_temperature_of_the_mean_frequency_K": 374, "widest_gap_cm-1": 51, "branch_groups": [{"branches": 12, "range_cm-1": [0, 195], "kinetic_energy_percent": {"Zn": 63, "Hg": 24, "S": 13}}, {"branches": 8, "range_cm-1": [246, 301], "kinetic_energy_percent": {"S": 85, "Zn": 14}}, {"branches": 4, "range_cm-1": [309, 328], "kinetic_energy_percent": {"S": 90}}], "zero_point_energy_meV_per_atom": 36.3, "vibrational_free_energy_meV_per_atom": {"50 K": 35, "100 K": 31, "200 K": 12, "298 K": -17, "600 K": -149, "1000 K": -382}, "vibrational_entropy_J_per_K_mol_atoms": {"50 K": 4.9, "100 K": 12.0, "200 K": 24.1, "298 K": 32.8, "600 K": 49.4, "1000 K": 62.0}, "isochoric_heat_capacity_J_per_K_mol_atoms": {"50 K": 7.2, "100 K": 13.8, "200 K": 20.6, "298 K": 22.8, "600 K": 24.4, "1000 K": 24.7}, "isochoric_specific_heat_at_298_K_J_per_g_K": 0.347, "mean_on_site_force_constant_N_per_m": {"Hg": 84, "Zn": 102, "S": 144}, "rms_displacement_along_one_axis_at_298_K_Å": {"Hg": 0.137, "Zn": 0.111, "S": 0.099}, "rms_displacement_along_one_axis_at_0_K_Å": {"Hg": 0.043, "Zn": 0.048, "S": 0.05}}, "ground_state": {"method": "r²SCAN", "program": "dft", "energy_above_hull_meV_per_atom": 25, "magnetic_order": "none"}, "notes_on_the_results": {"notes": ["The zone's boundary is listed only where a wave doubles the cell. The softest mode there has 84% of its kinetic energy on Hg. Hg moves furthest."]}, "run_times": {"this_property": ["r²SCAN single point, 5 runs (8 atoms, 128 k-points): 11 to 20 s each on 4 vCPUs (AMD EPYC), summing to 90 s.", "r²SCAN single point, 24 runs: from 11 s (16 atoms, 64 k-points) to 47 s (32 atoms, 32 k-points) on 16 vCPUs, summing to 8.9 min.", "r²SCAN DFPT permittivity and Born charges with their ground state (8 atoms, 5×5×5 k-mesh, further k-points of its own for the field's response): 40 s on 4 vCPUs (AMD EPYC).", "phonopy, phonon spectrum and thermal properties from given force constants (8 atoms): 2 s on 4 vCPUs (Intel Xeon).", "phonopy, phonon density of states from given force constants (8 atoms): 2 s on 4 vCPUs (Intel Xeon).", "phonopy, phonon dispersion from given force constants (8 atoms): 1 s on 4 vCPUs (Intel Xeon).", "Together these used 2.5 vCPU-hours."]}}